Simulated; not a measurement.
{"formula": "Bi2ZnB2O7", "space_group": "Pba2", "property": "the elastic constants, and the bulk, shear and Young's moduli", "method": {"name": "small strains, starting from the crystal as relaxed in PBE+D3", "program": "our DFT code", "run_in": "PBE+D3", "as_run": ["Our DFT code strained the relaxed crystal, in PBE+D3."], "in_general": "The cell is strained slightly along each independent direction, its atoms are relaxed, and the elastic constants are read from the stresses, in the ground state's own method and magnetic order. The moduli are Hill's means for a dense polycrystal at 0 K. They say how a perfect crystal gives at first, and nothing of when it yields or breaks. Our DFT code, VASP or ABINIT gives the forces and stresses, and our own scripts fit the constants to them. Outside our DFT code they also relax the atoms, and they correct VASP's stress for its cutoff."}, "notes": ["Our DFT code strained the relaxed crystal, in PBE+D3."], "values": {"bulk_modulus_in_GPa": 101, "shear_modulus_in_GPa": 46, "Young's_modulus_in_GPa": 120}, "structure": {"cell": {"a": 10.861, "b": 11, "c": 4.923}, "sites": [["Bi", "4c", 0.0138, 0.186, 0], ["Bi", "4c", 0.1788, 0.5294, -0.0031], ["Zn", "4c", 0.2413, 0.2577, 0.5104], ["B", "4c", 0.0138, 0.6276, 0.4533], ["B", "4c", 0.1159, 0.9782, 0.5003], ["O", "2a", 0, 0, 0.6246], ["O", "2b", 0, 0.5, 0.3609], ["O", "4c", 0.0195, 0.6401, 0.7493], ["O", "4c", 0.0881, 0.299, 0.3288], ["O", "4c", 0.1286, 0.6741, 0.3107], ["O", "4c", 0.1348, 0.0176, 0.2423], ["O", "4c", 0.1968, 0.9137, 0.6541], ["O", "4c", 0.1999, 0.1725, 0.8425]], "relaxed_in": "PBE+D3", "starting_structure": "a measured one from the Crystallography Open Database"}, "notes_on_the_results": {"notes": ["Elastic constants in GPa (atoms relaxed under strains of about 1%, x along a and y in the plane of a and b): C₁₁ = 167, C₁₂ = 67.0, C₁₃ = 68.6, C₂₂ = 132, C₂₃ = 87.3, C₃₃ = 172, C₄₄ = 55.5, C₅₅ = 53.7, C₆₆ = 45.4.", "A polycrystal, by Hill's mean: bulk modulus 101 GPa, shear modulus 46.2 GPa, Young's modulus 120 GPa, Poisson's ratio 0.30."]}, "run_times": {"this_calculation": ["Our DFT code, PBE+D3 relaxation in a fixed cell for the elastic constants, 7 runs (48 atoms, 32 k-points): from 48 s (2 steps) to 5.1 min (11 steps) on 16 vCPUs, summing to 18 min."]}}